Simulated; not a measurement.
{"formula": "La2Ga4O9", "space_group": "Pbam", "property": "dielectric response", "method": {"name": "r²SCAN perturbation theory, at 0 K", "program": "dft", "known_error": "In our tests against measurements, in r²SCAN, electronic permittivities of main-group and closed-shell compounds were typically 4% too high (65 crystals)."}, "notes": ["The indices and the reflectance, at normal incidence, hold well below the gap and above the vibrations, and the polarisability is by Clausius and Mossotti's relation. A single permittivity is a mean over directions, and the single index and the reflectance follow from the mean electronic permittivity. The principal indices are listed lowest first, and the birefringence is their spread.", "Tensors have x along a and y in the plane of a and b, and a Born tensor is that of the atom at its site's listed position, with a row for each direction of the field. An element's sites are numbered in the structure's order.", "The listed frequencies are harmonic, at Γ and transverse, with each degenerate set given once, and a negative one is imaginary. Stability away from Γ wasn't calculated.", "The remaining notes are on the crystal's structure and ground state.", "The gap in r²SCAN is typically 20 to 30% too narrow, by our tests."], "structure": {"cell": {"a": 7.746, "b": 8.692, "c": 5.875}, "sites": [["La", "4g", 0.152, 0.318, 0], ["Ga", "4e", 0, 0, 0.256], ["Ga", "4h", 0.1404, 0.6656, 0.5], ["O", "2d", 0, 0.5, 0.5], ["O", "4g", 0.1615, 0.0493, 0], ["O", "4h", 0.1449, 0.0744, 0.5], ["O", "8i", 0.1021, 0.7796, 0.24]], "relaxed_in": "r²SCAN", "starting_structure": "a calculated one from the Alexandria database"}, "values": {"static_permittivity": null, "electronic_permittivity": 3.89, "ionic_permittivity": null, "refractive_index": 1.97, "principal_refractive_indices": [1.948, 1.983, 1.988], "birefringence": 0.04, "reflectance_below_the_gap": 0.107, "electronic_polarisability_Å3_per_formula_unit": 23.2, "static_permittivity_tensor": null, "electronic_permittivity_tensor": [[3.95, 0, 0], [0, 3.93, 0], [0, 0, 3.79]], "born_charges_e": [{"site": "La", "mean": 4.14, "tensor": [[4.74, 0.92, 0], [0.74, 4.16, 0], [0, 0, 3.52]]}, {"site": "Ga1", "mean": 3.18, "tensor": [[2.84, -0.16, 0], [-0.04, 3.27, 0], [0, 0, 3.44]]}, {"site": "Ga2", "mean": 2.85, "tensor": [[2.79, -0.14, 0], [-0.14, 2.92, 0], [0, 0, 2.86]]}, {"site": "O1", "mean": -2.1, "tensor": [[-2.06, -0.82, 0], [-0.66, -2.5, 0], [0, 0, -1.75]]}, {"site": "O2", "mean": -2.42, "tensor": [[-2.05, 0.1, 0], [0.27, -3.2, 0], [0, 0, -2.0]]}, {"site": "O3", "mean": -2.09, "tensor": [[-2.46, -0.59, 0], [-0.47, -1.64, 0], [0, 0, -2.18]]}, {"site": "O4", "mean": -2.31, "tensor": [[-2.41, 0.06, 0.05], [0.22, -2.13, 0.3], [0.15, 0.28, -2.38]]}], "infrared_active_frequencies_cm-1": [-155, 46, 65, 115, 116, 117, 135, 145, 157, 162, 184, 221, 222, 236, 251, 280, 294, 312, 324, 353, 356, 365, 384, 388, 437, 437, 514, 515, 552, 609, 638, 653, 663, 682, 887, 893], "permittivity_that_each_adds": null, "other_optical_frequencies_cm-1": [-164, 46, 55, 102, 107, 117, 125, 142, 145, 145, 159, 175, 181, 203, 205, 206, 226, 228, 240, 248, 280, 281, 282, 293, 298, 306, 315, 317, 338, 342, 349, 353, 363, 377, 380, 397, 421, 451, 504, 519, 530, 531, 536, 555, 599, 601, 625, 685, 691, 774, 786], "highest_polar_longitudinal_frequency_cm-1": 904}, "ground_state": {"method": "r²SCAN", "program": "dft", "energy_above_hull_meV_per_atom": 93, "magnetic_order": "none"}, "notes_on_the_results": {"notes": ["The static permittivity is too unsure to count as a result. A vibration at Γ is imaginary, at 164i cm⁻¹, so in r²SCAN the crystal would distort, unless zero-point motion or heat holds it. The ions' response holds only at a minimum. Moving the atoms along the vibration at 164i cm⁻¹ would lower the space group to P2_12_12. From the electrons and the real vibrations alone, the static permittivity would be 25.4 along a, 17.6 along b and 10.8 along c, with a mean of 17.9. That leaves out a polar vibration that came out imaginary or at zero, so a real crystal's value may be far higher for a field along that vibration's dipole.", "The lowest optical vibration's kinetic energy is 88% O, and the highest one's 94% O.", "By site, the lowest vibration's kinetic energy is 79% O1.", "The structure's symmetry forbids piezoelectricity."]}, "run_times": {"this_property": ["r²SCAN DFPT Γ-point phonons, permittivity and Born charges with their ground state (30 atoms, 24 k-points, further k-points of its own for the field's response): 6 s on one H100 GPU."]}}